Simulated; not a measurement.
{"formula": "La2RhIrIn4", "space_group": "Amm2", "property": "Mössbauer parameters", "of": {"nucleus": "193Ir"}, "method": {"name": "r²SCAN", "program": "dft", "known_error": "These runs use's own PAW data, which differ from the ground state's."}, "notes": ["Spin–orbit coupling is left out, which can move the gradients at and beside Ir and In. In our tests it moved some heavy elements' by next to nothing, and Bi's in Bi₂Se₃ by over half.", "The line was fitted to shifts from −2.26 to +0.26 mm/s, so one outside that range may be further off."], "structure": {"cell": {"a": 8.076, "b": 4.514, "c": 10.221}, "sites": [["La", "2a", 0, 0, 0], ["La", "2b", 0.5, 0, 0.1253], ["Rh", "2a", 0, 0, 0.2652], ["Ir", "2b", 0.5, 0, 0.8505], ["In", "4c", 0.199, 0, 0.7107], ["In", "4c", 0.2994, 0, 0.4104]], "relaxed_in": "r²SCAN", "starting_structure": "a calculated one from the Open Quantum Materials Database"}, "values": {"sites": {"Ir": {"isomer_shift_mm_per_s": 0.28, "quadrupole_splitting_mm_per_s": 5.05, "Vzz_1e21_V_per_m2": 32.1, "asymmetry": 0.36, "Vzz_axis": "along c (towards a neighbouring La)"}}}, "ground_state": {"method": "r²SCAN", "program": "dft", "energy_above_hull_meV_per_atom": 2, "magnetic_order": "none"}, "notes_on_the_results": {"notes": ["The parameters are for atoms at rest. Velocities are for the γ ray of 73 keV. The splitting has the sign of eQVzz, for the ground level's tabulated quadrupole moment Q of +751 mb (Stone, IAEA, INDC(NDS)-0833, 2021).", "By Löwdin's projections in the DFT code, Ir's d orbitals hold 8.17 electrons, and dxy + dx²−y² − (dxz + dyz)/2 − dz² is −0.01, with z along the axis of Vzz. These counts move charge from anions to cations, so they compare only between sites with like neighbours, and to about 0.03 electron. A positive imbalance makes Vzz more positive, but uneven p orbitals, which aren't counted, often outweigh it.", "The isomer shift is against Ir metal, from the density at the nucleus by a straight line that is fitted to the measured shifts of 7 sites. So few sites make the known error itself unsure, and five of them are complex ions, which we calculated in salts of our own choice."]}, "run_times": {"this_property": ["r²SCAN single point with electric field gradients (8 atoms, 2,160 k-points): 3.6 min on 4 vCPUs (Intel Xeon).", "r²SCAN single point with electric field gradients on a coarser k-mesh as a check (8 atoms, 1,024 k-points): 75 s on 4 vCPUs (Intel Xeon).", "r²SCAN single point (8 atoms, 480 k-points): 41 s on 4 vCPUs (AMD EPYC).", "Together these used 22 vCPU-minutes."]}}